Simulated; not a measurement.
{"formula": "PrGaO3", "space_group": "Pnma", "property": "effective masses", "method": {"name": "r²SCAN without spin–orbit coupling or phonons, as the bare bands' conductivity masses, averaged over each edge's carriers at 300 K", "program": "Our DFT code and BoltzTraP2 26.3.1", "known_error": "We have no test with 4f electrons in the core, and in our tests against HSE06 with spin–orbit coupling, r²SCAN's mean masses were 8% off for the electrons of 12 semiconductors and 13% off for the holes of nine, which were mostly too light."}, "notes": ["A carrier's mass is the harmonic mean over directions.", "The distance to the next band is the least at one k-point, among the states within 0.1 eV of the edge.", "Real 4f levels, which are left out, can lie within the gap, and then take the place of a band edge.", "Coordinates of k are in the reciprocal axes of the conventional cell.", "The remaining notes are on the crystal's structure and ground state.", "Pr is calculated as trivalent, with its 4f electrons held in the core, so their moment and levels are left out. Its PAW file is pslibrary's, regenerated with an added f projector that was set by agreement with VASP.", "Pr's filled 4f level can really lie above the anions' bands, and narrow the gap greatly.", "The gap in r²SCAN is usually too narrow, unless a real 4f level lies inside it."], "caution": "The crystal's structure or ground state is in some doubt; see the notes after the results.", "structure": {"cell": {"a": 5.505, "b": 7.757, "c": 5.477}, "sites": [["Pr", "4c", 0.0358, 0.25, 0.4913], ["Ga", "4a", 0, 0, 0], ["O", "4c", 0.4863, 0.25, 0.5746], ["O", "8d", 0.2178, 0.5403, 0.7187]], "relaxed_in": "r²SCAN", "starting_structure": "a calculated one from the Materials Project"}, "values": {"electron_mass_mₑ": 0.47, "electron_masses_by_direction_mₑ": {"along a": 0.39, "along b": 0.49, "along c": 0.56}, "electron_density_of_states_mass_mₑ": 0.47, "effective_density_of_conduction_states_at_300_K_per_cm3": 8.1e+18, "conduction_bottom_at": "Γ", "distance_to_the_next_conduction_band_eV": 0.59, "hole_mass_mₑ": 2.7, "hole_masses_by_direction_mₑ": {"along c": 2.5, "along a": 2.6, "along b": 3.0}, "hole_density_of_states_mass_mₑ": 5.6, "effective_density_of_valence_states_at_300_K_per_cm3": 3.4e+20, "valence_top_at": "zone-boundary point k = (0.5, 0, 0.5)", "distance_to_the_next_valence_band_eV": 0.0}, "ground_state": {"method": "r²SCAN", "program": "our DFT code", "energy_above_hull_meV_per_atom": 0, "magnetic_order_without_4f_moments": "none"}, "notes_on_the_results": {"notes": ["Two bands meet at the valence top.", "The remaining notes are on the crystal's structure and ground state.", "Only estimates put some other structures of this formula higher, so one may still be lower. They rest partly on a stored DFT result in VASP's r²SCAN, shifted by a fit to the scale of our DFT code's r²SCAN, and partly on structures that a learned potential relaxed, and DFT didn't."]}, "run_times": {"this_property": ["Our DFT code, r²SCAN single point with band energies, 6 runs (20 atoms, 36 k-points): from 9 s (bands at 50 k-points) to 16 s (bands at 282 k-points) on 16 vCPUs (AMD EPYC), summing to 76 s.", "BoltzTraP2, band interpolation and Boltzmann transport (20 atoms, 9 bands, 798 irreducible k-points): 20 s on 4 vCPUs (Intel Xeon).", "Together these used 22 vCPU-minutes."]}}